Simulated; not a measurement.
{"formula": "Cd2ScTaO6", "space_group": "P2_1/c", "property": "band gap", "method": {"name": "HSE06, without phonons or spin–orbit coupling, but for the values that name the coupling", "program": "dft"}, "notes": ["The change that spin–orbit coupling makes to the gap is from HSE06 made self-consistent with it."], "values": {"band_gap_eV": 4.23, "gap_type": "direct", "valence_top_at": "Γ", "conduction_bottom_at": "Γ", "least_direct_gap_eV": 4.23, "band_gap_with_spin_orbit_eV": 4.22, "least_direct_gap_with_spin_orbit_eV": 4.22}, "structure": {"cell": {"a": 5.437, "b": 5.593, "c": 9.556, "beta": 124.58}, "sites": [["Cd", "4e", 0.2604, 0.0453, 0.7499], ["Sc", "2a", 0, 0, 0], ["Ta", "2d", 0.5, 0, 0.5], ["O", "4e", 0.1523, 0.0434, 0.2577], ["O", "4e", 0.2543, 0.6898, 0.0533], ["O", "4e", 0.3741, 0.2037, 0.0587]], "relaxed_in": "r²SCAN", "starting_structure": "a calculated one from the Alexandria database"}, "ground_state": {"method": "r²SCAN", "program": "dft", "energy_above_hull_meV_per_atom": 0, "band_gap_eV": 3.27, "band_gap_with_spin_orbit_eV": 3.27, "magnetic_order": "none"}, "notes_on_the_results": {"on_the_method": {"known_error": "In our tests on 35 oxides of early transition metals to which it gave over 4 eV, HSE06's gap was always wider than the measured one, mostly an edge of absorption, by 1.0 eV on average."}}, "run_times": {"this_property": ["HSE06 single point with band energies (20 atoms, 24 k-points, bands at 4 k-points): 36 s on 16 vCPUs (Intel Xeon).", "HSE06 single point (20 atoms, 18 k-points): 17 s on 16 vCPUs (Intel Xeon).", "HSE06+SOC single point (20 atoms, 18 k-points): 66 s on 16 vCPUs (AMD EPYC).", "Together these used 32 vCPU-minutes."]}}